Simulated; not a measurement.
{"material": "amorphous SiO₂/largely crystalline HfO₂ with an oxide layer of Ag, at 10.9×10¹⁴ cations/cm²", "family": "thinner and thicker dipole layers between amorphous silica and largely crystalline hafnia", "design": {"dopant": "Ag", "codopant": null, "share": 50, "cations": 12}, "added_cations_1e14_per_cm2": {"Ag": 10.88}, "method": "Learned potentials made this structure. NEP89 quenched the two films, and PET-MAD relaxed them, and then, with every mass set to 25 u, melted the middle of the stack at 5000 K, held it at 3200 K for 4.5 ps, cooled it to 1400 K in 9 ps and then to 100 K, and relaxed it. r²SCAN at 500 eV (PAW, Γ point, dipole correction) then relaxed it for up to 12 steps, towards 0.12 eV/Å. Atoms tagged 0 stayed where the potentials put them, and those tagged 2 moved as one body. The undoped stacks' and crystalline oxides' values were calculated beforehand in the DFT code, with the same PAW files. A threshold shift is the vacuum step of a blank, which is the same stack with a layer of HfO₂, less this stack's. The blank's layer has as many cations as this one. What HSE06 adds to the blank is taken from a blank with eight. No cell was tested for whether bonds still join the silica to the hafnia.", "check_against_measurements": "At this dose the method failed its check. With La, Al and Y, mean shifts from the blank were 0.37 V off, where predicting no shift gives 0.29, though the three came out in the measured order. From the stack with no layer, which wasn't the check's zero, they were 0.20 V off. The measured values were interpolated or scaled from other doses, and the other elements and quantities are unchecked at this one. No measured shift was compared for Ag.", "limits": "There is no silicon channel, gate metal or fixed charge, and the layer was put at the interface by hand. The potentials have no explicit long-range electrostatics. PET-MAD's energies favour large dipoles more than r²SCAN's do, so it probably exaggerates differences between layers. The slab's free faces can set its gap. The melt's height is fixed by an assumed volume for each oxide, which the added thickness mostly repeats.", "note": "This is one small glass. Its step scatters from glass to glass by 0.6 to 1.2 V, depending on the layer, so only the mean of many is a prediction. A state's shares are as the DFT code divides it among the atoms, and another division would give other shares.", "zero_of_the_shifts": "The blank only adds HfO₂ to HfO₂, which should shift nothing, yet its vacuum step lies 0.41 ± 0.05 V from that of the stack with no layer, for an unknown cause. So the zero of these shifts is unsure by about that much, and those from the blank were mostly more negative than the measured ones.", "threshold_shift_of_all_cells_V": {"mean": -1.134, "standard_error": 0.082, "cells": 111, "mean_from_the_stack_with_no_layer": -0.73}, "r2SCAN": {"vacuum_step_hafnia_less_silica_eV": -0.921, "slab_gap_eV": 2.254, "highest_filled_state_shares": {"Si": 0.01, "O": 0.42, "Hf": 0.02, "Ag": 0.54}, "lowest_empty_state_shares": {"Si": 0.03, "O": 0.42, "Hf": 0.03, "Ag": 0.51}, "threshold_shift_V": -0.533, "largest_force_left_eV_per_angstrom": 0.116, "dopants": {"Ag": {"effective_coordination_number": 2.87, "oxygen_bond_angstrom": 2.26, "share_of_its_oxygens_on_Si": 0.52, "share_of_its_oxygens_on_Hf": 0.67}}, "Si_O_Si_bridges": 42, "oxygens_on_one_Si": 13, "O_O_bonds": 0}, "structure_from_the_learned_potentials": {"cell_angstrom": [10.5, 10.5, 30.0], "elements": "Si O O O O Si O Si O O O O O O O O Si O O O O Si Si O Si Si Si Si O O O O O O O O O Si O O O Si Si O O O Si O Si Si Si Si O O Si O O O O O O O Si Si O O Si Si O Si O O O O O O O Hf O O O O O O Hf Hf Hf Hf Hf Hf Hf O O Hf Hf Hf Hf Hf Hf Hf Hf Hf Hf O O O O O Hf O O O Hf O O Hf O O O O O O O O O O O O O Hf O O Hf O O O O O Hf O O O O O O O Ag Ag O Ag Ag Ag Ag Ag Ag Ag Ag Ag O O Ag O", "tags": "000001100110010111111111100010001000000110111110011101001001010011111110221112121112121112222121111112212212211121221112221222122211222211122112111111111111111111", "positions_angstrom": [[9.438, 1.567, 7.591], [3.667, 6.087, 7.75], [10.252, 8.343, 5.971], [7.912, 2.169, 7.744], [0.241, 3.894, 8.872], [1.673, 6.587, 11.987], [6.45, 2.676, 15.198], [0.986, 3.529, 7.499], [6.335, 0.138, 7.506], [6.91, 5.375, 11.34], [4.387, 9.087, 13.428], [3.45, 8.221, 9.274], [4.907, 9.695, 5.614], [1.637, 1.577, 11.417], [9.073, 8.654, 8.47], [2.308, 3.148, 13.389], [1.144, 4.144, 13.883], [6.202, 0.764, 13.361], [1.127, 5.798, 10.655], [4.763, 6.52, 14.057], [3.237, 6.991, 12.005], [6.265, 6.68, 10.716], [7.237, 1.913, 14.01], [10.219, 3.534, 13.365], [10.329, 5.075, 9.936], [6.342, 1.71, 7.861], [2.511, 9.424, 8.684], [1.383, 8.343, 6.174], [9.39, 9.265, 13.404], [2.467, 2.821, 7.621], [5.47, 8.047, 7.554], [5.261, 2.635, 7.045], [7.736, 2.915, 12.735], [9.355, 0.16, 6.81], [1.267, 4.969, 6.825], [10.402, 2.577, 6.735], [9.43, 6.233, 9.211], [3.481, 10.419, 6.026], [10.253, 1.352, 8.985], [1.84, 10.466, 9.69], [5.077, 6.248, 9.714], [2.72, 5.62, 6.504], [2.173, 5.141, 18.656], [9.419, 4.345, 11.07], [5.886, 1.767, 9.442], [5.76, 7.688, 11.869], [2.116, 1.58, 12.995], [7.583, 8.795, 6.225], [6.082, 9.27, 6.69], [4.779, 0.102, 13.885], [4.492, 7.568, 12.867], [8.734, 7.606, 9.632], [2.229, 6.995, 5.74], [10.273, 9.96, 10.958], [9.071, 9.065, 6.881], [2.196, 9.582, 5.455], [0.932, 7.986, 12.254], [1.453, 8.596, 7.78], [3.56, 4.339, 5.838], [7.139, 7.555, 9.67], [3.37, 10.364, 7.666], [9.082, 7.802, 11.199], [4.518, 7.212, 8.563], [3.714, 2.834, 6.524], [8.608, 1.308, 14.514], [9.655, 1.744, 11.359], [10.049, 8.799, 12.038], [9.278, 3.103, 12.122], [1.081, 0.828, 13.964], [0.44, 0.841, 10.435], [3.621, 0.988, 13.158], [3.457, 1.497, 5.594], [0.274, 9.901, 22.518], [3.778, 2.127, 22.726], [5.361, 4.78, 16.833], [8.085, 9.676, 16.308], [10.263, 0.667, 16.916], [7.276, 0.655, 24.107], [6.536, 6.275, 19.759], [7.272, 9.9, 22.52], [0.627, 8.896, 15.591], [2.644, 0.934, 19.986], [3.527, 4.529, 19.27], [5.524, 7.061, 24.538], [7.168, 8.039, 20.275], [3.776, 0.653, 24.106], [6.079, 9.755, 17.036], [7.457, 4.67, 20.359], [5.959, 2.954, 17.156], [2.025, 8.492, 23.003], [9.025, 3.245, 23.022], [9.023, 4.619, 24.492], [2.026, 1.805, 24.542], [7.061, 1.617, 19.844], [5.525, 8.491, 23.002], [9.133, 10.033, 18.058], [10.037, 10.48, 14.94], [5.875, 6.203, 15.661], [3.818, 2.607, 20.022], [3.814, 9.881, 20.278], [0.31, 7.646, 20.224], [7.274, 5.911, 24.117], [3.774, 5.912, 24.116], [5.378, 8.547, 20.922], [9.024, 7.06, 24.538], [5.523, 9.866, 24.469], [5.269, 0.861, 20.389], [2.023, 4.619, 24.491], [5.526, 3.243, 23.023], [5.715, 7.875, 16.556], [5.772, 3.328, 20.834], [7.256, 3.428, 18.737], [0.274, 5.911, 24.116], [4.397, 2.352, 18.14], [3.773, 4.651, 22.537], [0.276, 0.655, 24.106], [8.952, 3.216, 20.86], [4.463, 9.578, 18.385], [10.373, 8.554, 18.583], [0.274, 4.653, 22.536], [5.524, 4.62, 24.491], [7.275, 4.653, 22.536], [7.294, 9.042, 18.655], [0.275, 2.13, 22.727], [9.028, 9.864, 24.471], [2.023, 7.061, 24.536], [4.825, 0.054, 15.522], [3.775, 7.375, 22.721], [0.274, 7.374, 22.719], [9.025, 8.49, 23.003], [1.429, 5.952, 19.958], [8.8, 0.646, 19.733], [2.027, 3.244, 23.022], [9.026, 1.803, 24.544], [7.274, 7.374, 22.72], [7.277, 2.129, 22.728], [7.803, 5.952, 15.382], [9.044, 8.362, 20.939], [0.206, 4.22, 20.403], [5.528, 1.804, 24.545], [2.026, 9.866, 24.471], [1.933, 3.26, 20.948], [9.291, 5.743, 20.191], [3.77, 9.9, 22.518], [2.41, 6.112, 17.434], [1.101, 4.313, 15.479], [0.454, 0.781, 20.45], [7.565, 0.886, 10.791], [6.794, 1.058, 17.913], [4.18, 6.249, 20.602], [2.617, 9.696, 15.986], [9.168, 7.689, 15.608], [9.594, 4.94, 15.825], [3.499, 7.789, 17.937], [3.744, 1.421, 10.086], [0.682, 2.551, 16.756], [6.324, 3.582, 10.427], [1.34, 6.87, 15.633], [0.958, 4.033, 18.508], [2.039, 8.592, 20.802], [7.734, 5.636, 13.276], [1.376, 5.626, 13.261]]}, "structure_after_r2SCAN": {"cell_angstrom": [10.5, 10.5, 30.0], "elements": "Si O O O O Si O Si O O O O O O O O Si O O O O Si Si O Si Si Si Si O O O O O O O O O Si O O O Si Si O O O Si O Si Si Si Si O O Si O O O O O O O Si Si O O Si Si O Si O O O O O O O Hf O O O O O O Hf Hf Hf Hf Hf Hf Hf O O Hf Hf Hf Hf Hf Hf Hf Hf Hf Hf O O O O O Hf O O O Hf O O Hf O O O O O O O O O O O O O Hf O O Hf O O O O O Hf O O O O O O O Ag Ag O Ag Ag Ag Ag Ag Ag Ag Ag Ag O O Ag O", "tags": "000001100110010111111111100010001000000110111110011101001001010011111110221112121112121112222121111112212212211121221112221222122211222211122112111111111111111111", "positions_angstrom": [[9.438, 1.567, 7.591], [3.667, 6.087, 7.75], [10.252, 8.343, 5.971], [7.912, 2.169, 7.744], [0.241, 3.894, 8.872], [1.683, 6.618, 11.945], [6.44, 2.726, 15.101], [0.986, 3.529, 7.499], [6.335, 0.138, 7.506], [6.917, 5.35, 11.302], [4.417, 9.142, 13.326], [3.45, 8.221, 9.274], [4.907, 9.695, 5.614], [1.694, 1.636, 11.372], [9.073, 8.654, 8.47], [2.325, 3.172, 13.423], [1.17, 4.198, 13.883], [6.242, 0.798, 13.268], [1.16, 5.84, 10.594], [4.7, 6.569, 14.021], [3.23, 7.071, 11.934], [6.265, 6.659, 10.691], [7.255, 1.949, 13.949], [10.247, 3.568, 13.381], [10.354, 5.094, 9.925], [6.342, 1.71, 7.861], [2.511, 9.424, 8.684], [1.383, 8.343, 6.174], [9.355, 9.286, 13.384], [2.467, 2.821, 7.621], [5.47, 8.047, 7.554], [5.261, 2.635, 7.045], [7.777, 2.946, 12.686], [9.355, 0.16, 6.81], [1.267, 4.969, 6.825], [10.402, 2.577, 6.735], [9.43, 6.233, 9.211], [3.481, 10.419, 6.026], [10.253, 1.352, 8.985], [1.833, 10.463, 9.688], [5.064, 6.235, 9.709], [2.72, 5.62, 6.504], [2.313, 5.204, 18.57], [9.467, 4.386, 11.084], [5.89, 1.745, 9.438], [5.782, 7.668, 11.846], [2.142, 1.621, 12.968], [7.583, 8.795, 6.225], [6.082, 9.27, 6.69], [4.824, 0.141, 13.814], [4.486, 7.605, 12.814], [8.724, 7.601, 9.619], [2.229, 6.995, 5.74], [10.295, 10.002, 10.985], [9.071, 9.065, 6.881], [2.196, 9.582, 5.455], [0.892, 7.98, 12.249], [1.453, 8.596, 7.78], [3.56, 4.339, 5.838], [7.134, 7.518, 9.634], [3.37, 10.364, 7.666], [9.049, 7.856, 11.175], [4.518, 7.212, 8.563], [3.714, 2.834, 6.524], [8.611, 1.337, 14.478], [9.715, 1.79, 11.351], [10.035, 8.82, 12.022], [9.332, 3.14, 12.121], [1.085, 0.84, 13.876], [0.467, 0.867, 10.429], [3.652, 1.039, 13.137], [3.457, 1.497, 5.594], [0.402, 9.984, 22.421], [3.906, 2.21, 22.629], [5.331, 4.812, 16.81], [8.247, 9.667, 16.234], [10.348, 0.726, 16.872], [7.405, 0.738, 24.01], [6.675, 6.324, 19.658], [7.4, 9.984, 22.423], [0.654, 8.946, 15.508], [2.76, 0.986, 19.923], [3.656, 4.598, 19.216], [5.652, 7.145, 24.441], [7.302, 8.078, 20.199], [3.904, 0.736, 24.008], [6.197, 9.787, 16.955], [7.569, 4.709, 20.253], [5.995, 3.002, 17.077], [2.153, 8.575, 22.906], [9.154, 3.328, 22.925], [9.151, 4.702, 24.395], [2.154, 1.888, 24.445], [7.17, 1.665, 19.719], [5.653, 8.575, 22.905], [9.273, 10.009, 17.987], [10.056, 10.523, 14.933], [5.826, 6.208, 15.611], [3.927, 2.671, 19.954], [3.933, 9.939, 20.188], [0.441, 7.694, 20.16], [7.402, 5.995, 24.02], [3.902, 5.995, 24.019], [5.514, 8.609, 20.828], [9.152, 7.144, 24.441], [5.652, 9.949, 24.372], [5.387, 0.926, 20.3], [2.151, 4.702, 24.394], [5.654, 3.327, 22.926], [5.86, 7.914, 16.452], [5.898, 3.394, 20.742], [7.335, 3.485, 18.62], [0.402, 5.994, 24.018], [4.456, 2.39, 18.072], [3.901, 4.735, 22.44], [0.404, 0.738, 24.009], [9.074, 3.278, 20.752], [4.601, 9.624, 18.305], [10.543, 8.563, 18.497], [0.402, 4.736, 22.439], [5.653, 4.703, 24.394], [7.403, 4.737, 22.439], [7.406, 9.097, 18.584], [0.403, 2.213, 22.63], [9.156, 9.947, 24.374], [2.152, 7.144, 24.439], [4.903, 0.06, 15.445], [3.903, 7.458, 22.624], [0.402, 7.458, 22.622], [9.153, 8.574, 22.906], [1.558, 6.012, 19.861], [8.904, 0.687, 19.608], [2.155, 3.327, 22.925], [9.154, 1.887, 24.447], [7.403, 7.458, 22.623], [7.405, 2.213, 22.631], [7.727, 5.818, 15.351], [9.173, 8.447, 20.841], [0.327, 4.287, 20.301], [5.656, 1.887, 24.448], [2.154, 9.95, 24.374], [2.046, 3.325, 20.855], [9.413, 5.816, 20.12], [3.898, 9.983, 22.421], [2.549, 6.166, 17.334], [1.112, 4.429, 15.472], [0.561, 0.883, 20.305], [7.613, 0.902, 10.811], [6.845, 1.116, 17.8], [4.311, 6.362, 20.472], [2.692, 9.643, 15.806], [8.984, 7.669, 15.058], [9.567, 4.948, 15.848], [3.61, 7.852, 17.837], [3.734, 1.512, 10.067], [0.667, 2.633, 16.705], [6.324, 3.552, 10.425], [1.122, 6.907, 15.764], [1.094, 4.1, 18.418], [2.169, 8.653, 20.716], [7.666, 5.573, 13.252], [1.423, 5.633, 13.194]]}, "run_times": ["melt and quench of 2 cells with the learned potential PET-MAD, 64 runs (162 atoms): 2,714 to 6,648 s each on 4 vCPUs (AMD EPYC, Intel Xeon).", "r²SCAN relaxation, 126 runs (162 atoms): 126 to 1,139 s each on 16 vCPUs (AMD EPYC, Intel Xeon).", "HSE06 single point, 3 runs (162 atoms): 479 to 527 s each on 16 vCPUs (AMD EPYC)."]}